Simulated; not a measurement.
{"formula": "Ga3AlN4", "space_group": "P-43m", "property": "surface energy and band edges", "of": {"face": "(1 1 0)", "terminations": ["Ga2N2, with GaAlN2 at 1.58 Å beneath it as cut", "GaAlN2, with Ga2N2 at 1.58 Å beneath it as cut"]}, "method": {"name": "r²SCAN on a slab, with HSE06 for the band edges that are marked so", "program": "dft", "known_error": "In our tests on ten faces, ionisation energies were on average 0.4 eV off in HSE06 and 0.8 in r²SCAN, and up to 1.1 and 1.7 too low (MgO), and seven faces' affinities 0.3 and 0.4 eV off on average, and up to 0.9 and 1.2; the surface energy is untested."}, "notes": ["The band edges are the crystal's own, and leave out the face's states in the gap, which either side may hold.", "The cut breaks 10.6 Ga–N (1.95 Å) and 3.5 Al–N (1.89 Å) bonds per nm², for the two new faces together.", "The slab's two sides differ, so its energy and stress are their means, and any pair of numbers is in the order of the terminations.", "The slab is bare and stoichiometric. A learned potential (PET-OMat) chose its cut and starting positions, from which r²SCAN relaxed it, with its middle held. A reconstruction may have been missed.", "The remaining notes are on the crystal's structure and ground state.", "The gap in r²SCAN is typically 20 to 30% too narrow, by our tests."], "values": {"mean_surface_energy_J_per_m2": 2.15, "ionisation_energy_eV": [6.28, 6.11], "electron_affinity_eV": [3.46, 3.3], "ionisation_energy_hse06_eV": [6.71, 6.58], "electron_affinity_hse06_eV": [3.08, 2.95], "filled_surface_states_above_valence_top_eV": 0.23, "empty_surface_states_below_conduction_bottom_eV": 0.18, "mean_tensile_surface_stress_averaged_over_directions_N_per_m": -0.7, "outer_atoms_move_out_from_slab_middle_A": [{"N": 0.0, "Ga": -0.2}, {"Ga": -0.19, "Al": -0.21, "N": 0.02}]}, "structure": {"cell": {"a": 4.466}, "sites": [["Ga", "3c", 0, 0.5, 0.5], ["Al", "1a", 0, 0, 0], ["N", "4e", 0.2447, 0.2447, 0.2447]], "relaxed_in": "r²SCAN", "starting_structure": "a calculated one from the Open Quantum Materials Database", "slab": {"atoms": 48, "thickness_A": 18.9, "surface_cell": {"a": 4.47, "b": 6.32, "gamma": 90.0}}}, "ground_state": {"method": "r²SCAN", "program": "dft", "energy_above_hull_meV_per_atom": 12, "magnetic_order": "none"}, "notes_on_the_results": {"notes": ["The remaining notes are on the crystal's structure and ground state.", "Another structure of this formula, one from the Materials Project in space group Pm, lies 8 meV per atom below the crystal."]}, "run_times": {"this_property": ["The learned potential PET-OMat, first guess at the structure, which DFT may not use (8 atoms): 11 s on 4 vCPUs (AMD EPYC).", "The learned potential PET-OMat, screening and relaxations of candidate slabs, 5 runs (at most 128 atoms): from 46 s (1 face) to 3.0 min (9 faces) on 16 vCPUs, summing to 8.5 min.", "r²SCAN single point, 17 runs: from 24 s (48 atoms, 20 k-points, cell with vacuum) to 6.0 min (120 atoms, 36 k-points, cell with vacuum) on 16 vCPUs (AMD EPYC), summing to 33 min.", "r²SCAN single point, 10 runs: from 6 s (8 atoms, 160 k-points) to 62 s (8 atoms, 2,106 k-points) on 4 vCPUs (AMD EPYC), summing to 4.4 min.", "r²SCAN relaxation in a fixed cell, 2 runs (12 k-points, cell with vacuum, 4 steps): 14 s (32 atoms) and 23 s (48 atoms) on 16 vCPUs (AMD EPYC).", "r²SCAN single point with band energies (48 atoms, 20 k-points, bands at 26 k-points, cell with vacuum): 48 s on 16 vCPUs (AMD EPYC).", "r²SCAN single point with band energies (8 atoms, 5×5×5 k-mesh, bands at 1 k-point): 6 s on 4 vCPUs (AMD EPYC).", "HSE06 single point (8 atoms, 5×5×5 k-mesh): 8 s on 16 vCPUs (AMD EPYC).", "HSE06 single point (32 atoms, 6 k-points, cell with vacuum): 2.6 min on 16 vCPUs (AMD EPYC).", "Together these used 13 vCPU-hours.", "These runs were for 8 cuts of its faces together."]}}